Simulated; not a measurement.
{"formula": "Dy2Ru2O7", "space_group": "Fd-3m", "property": "a calculation that gave no result", "of": {"calculation": "the electrons' response", "settings": {"functional": "hse06"}}, "method": {"name": "the electrons' response in HSE06, for the crystal as relaxed in r²SCAN", "program": "our DFT code"}, "notes": ["The remaining notes are on the crystal's structure and ground state.", "Dy is calculated as trivalent, with its 4f electrons held in the core, so their moment and levels are left out. Its PAW file is pslibrary's, regenerated with an added f projector that was set by agreement with VASP.", "r²SCAN can choose the wrong magnetic order, or give one to a crystal that really has none."], "caution": "The crystal's structure or ground state is in some doubt; see the notes after the results.", "structure": {"origin_choice": 2, "cell": {"a": 10.139}, "sites": [["Dy", "16c", 0, 0, 0], ["Ru", "16d", 0.5, 0.5, 0.5], ["O", "8a", 0.125, 0.125, 0.125], ["O", "48f", 0.4134, 0.125, 0.125]], "relaxed_in": "r²SCAN", "starting_structure": "a calculated one from the Materials Project"}, "ground_state": {"method": "r²SCAN", "program": "our DFT code", "energy_above_hull_meV_per_atom": 0, "magnetic_order_without_4f_moments": "antiferromagnetic", "kind_of_order_is_decided_in_this_method": false}, "notes_on_the_results": {"notes": ["It was stopped before it finished.", "The remaining notes are on the crystal's structure and ground state.", "The magnetic order is undecided, since the states that were compared may fill their orbitals differently.", "In its magnetic order, a distortion shifts atoms by up to 0.02 Å, which is averaged out in the structure that is given.", "Without a U, the gap in r²SCAN of a compound with moments on an open d shell can be several times too narrow.", "The ground state leaves out spin–orbit coupling, which is strong on Ru, and can change or remove the moments, and with them the order and any gap."]}, "run_times": {"this_calculation": ["Our DFT code, HSE06 single point (44 atoms, 3×3×3 k-mesh, spin-polarised): 16 min on 16 vCPUs (AMD EPYC).", "Our DFT code, HSE06 DFPT permittivity and Born charges with their ground state, unfinished (44 atoms, 3×3×3 k-mesh, spin-polarised): 10 h on 32 vCPUs (Intel Xeon).", "Together these used 324 vCPU-hours."]}}